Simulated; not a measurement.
{"formula": "CaC2", "space_group": "I4/mmm", "property": "relaxed structure and ground state", "method": {"name": "r²SCAN+D4", "program": "dft", "in_general": "The crystal is relaxed with density functional theory in a plane-wave PAW code, using r²SCAN+D4, with spin. That is r²SCAN, a meta-GGA functional, with the D4 correction for dispersion forces. DFT starts from a learned potential's guess (PET-MAD or PET-OMat) where that lies near the starting structure, and from the starting structure too where the guess goes far. A few collinear magnetic orders are tried wherever a moment survives, and the relaxation keeps the starting symmetry unless such an order lowers it. All this is at 0 K, for perfectly ordered crystals, without zero-point energy, spin–orbit coupling or a Hubbard U. D4 adds an attraction between pairs of atoms, whose strength goes by their elements, their numbers of neighbours and their estimated charges, and a term for triples. For many elements the pairs' strength can change abruptly with the number of neighbours, which put steps of up to 40 meV per atom in the energies of their measured crystals as we scaled the cells. Such steps turned up with Be, Na, Mg, K, Ca, Cr, Mn, Fe, Co, Ni, Rb, Sr, Tc, Ru, Pd, In, Sn, Cs, Ba, Eu, Re, Os, Tl and Pb, though seldom with some of them. Smaller ones, of up to about 7 meV per atom, also turned up with some of the other elements, most often Mo and W."}, "notes": ["The dispersion term of r²SCAN+D4 can change abruptly with an atom's number of neighbours. As we scaled measured crystals' cells, this put steps of up to 25 meV per atom in the energies of some with Ca. We didn't check this crystal or its elements' references for such a step. One could make its cell and energy wrong."], "values": {"volume_Å3_per_atom": 15.78, "density_g_per_cm3": 2.25, "formation_energy_eV_per_atom": -0.123, "band_gap_eV": 1.62, "least_direct_gap_eV": 2.69, "magnetic_order": "none"}, "structure": {"cell": {"a": 3.852, "c": 6.382}, "sites": [["Ca", "2a", 0, 0, 0], ["C", "4e", 0, 0, 0.402]], "relaxed_in": "r²SCAN+D4", "starting_structure": "a calculated one from the Materials Project", "before_relaxation": {"space_group": "I4/mmm", "cell": {"a": 3.869, "c": 6.404}, "sites": [["Ca", "2a", 0, 0, 0], ["C", "4e", 0, 0, 0.4021]]}}, "notes_on_the_results": {"notes": ["Relaxed CaC₂: space group I4/mmm, 3 atoms in the primitive cell, 15.78 Å³ per atom, 2.25 g/cm³", "Neighbours: Ca has 10 C (2 at 2.57 and 8 at 2.79 Å). C has 1 C at 1.25 Å and 5 Ca (1 at 2.57 and 4 at 2.79 Å). The shortest Ca–Ca distance is 3.85 Å.", "Formation energy: −0.123 eV per atom, from fcc Ca (space group Fm-3m) and graphite (space group P6_3/mmc).", "Magnetism: no moments survive from a start with parallel spins.", "Band gap (r²SCAN+D4): 1.62 eV, indirect, from a point near k = (0, 0, 0.92) to the zone-boundary point k = (0.5, 0.5, 0). The least direct gap is 2.69 eV, at the zone-boundary point k = (0.5, 0.5, 0). Here k is in the reciprocal axes of the conventional cell."]}, "run_times": {"this_calculation": ["r²SCAN+D4 single point, 2 runs (3 atoms): 3 s (200 k-points, spin-polarised) and 4 s (800 k-points) on 4 vCPUs (Intel Xeon).", "r²SCAN+D4 relaxation (3 atoms, 200 k-points, 6 steps): 4 s on 4 vCPUs (Intel Xeon).", "r²SCAN+D4 single point with band energies, 2 runs (3 atoms, 200 k-points): 3 s (bands at 14 k-points) and 4 s (bands at 105 k-points) on 4 vCPUs (Intel Xeon).", "Together these used 72 vCPU-seconds."]}}